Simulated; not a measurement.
{"material": "amorphous Ta₆₉Si₂₃Al₈ oxide", "family": "amorphous high-κ oxides", "design": {"base": "Ta", "second": "Si", "second_percent": 23, "third": "Al", "third_percent": 8, "fourth": null, "fourth_percent": 0, "nitrogen": 0}, "nominal_atomic_percent": {"Al": 2.42, "O": 69.74, "Si": 6.96, "Ta": 20.88}, "method": "One cell of this glass, which learned potentials quenched from the melt and DFT then relaxed. One cell's values scatter about the glass's. Springs kept the hot anions from pairing. So fast a quench leaves more disorder than a real glass has, and the composition may really crystallise or unmix. VASP then calculated the cells in r²SCAN+rVV10 at one k-point, without spin. A cell counts as relaxed if no force is over 0.15 eV/Å. A learned potential proposes how the ions follow a strain or a field, and directions in which it slides are pinned. That can leave one cell's modulus a fifth too high. The moduli are Voigt's averages, an upper bound. Neighbours are counted within 1.32 times the cation's usual distance to its three nearest anions, and their means are over the cations. The mean bond length averages each kind of bond's median. The formation energy is from the elements' crystals and molecules, whose runs had their own cutoff and k-meshes, with no correction. The electrons' responses are plain r²SCAN's. The spectrum is of independent electrons on a finer mesh, with the empty bands raised by HSE06's shift. Tauc's line is fitted where α is 30,000 to 200,000 per cm, and no gap is given where it ends well below the cells' lowest transitions. The index is at 633 nm, from ε∞ in a finite field, with that spectrum's dispersion.", "check_against_measurements": {"summary": "Against measurements on dense films and bulk glasses of oxides and oxynitrides, this method's mean error, and its root-mean-square error in a change, were: density 1% low and 5% (45 cases); Young's modulus 18% low and 21% (29 cases); index 1% high and 3% (34 cases); dielectric constant κ 3% low and 37% (76 cases); Tauc gap 13% low and 23% (31 cases, and 1 with no value). Over amorphous materials of all sorts, they were 1% high and 2% for 50 bond lengths, and 1% high and 13% for 53 coordination numbers. No formation energy or thermal conductivity was compared.", "properties": {"density": {"bar": "met", "least_change_taken_as_resolved": "12%"}, "Young's modulus": {"bar": "missed, with an error in a change of 21% (23% among films), against a bar of 11% and 64% for predicting no change", "least_change_taken_as_resolved": "26%"}, "refractive index": {"bar": "missed, with an error in a change of 4.1% among films, against a bar of 3.5% and 19% for predicting no change", "least_change_taken_as_resolved": "7%"}, "dielectric constant κ": {"bar": "missed, with an error in a change of 37% (45% among films), against a bar of 15% and 90% for predicting no change", "least_change_taken_as_resolved": "57%"}, "Tauc gap": {"bar": "missed, with an error in a change of 23%, against a bar of 9% and 39% for predicting no change", "least_change_taken_as_resolved": "26%"}, "mean bond length": {"bar": "missed, with an error in a change of 2.7% among films, against a bar of 2% and 22% for predicting no change", "least_change_taken_as_resolved": "4%"}, "mean coordination number": {"bar": "missed, with an error in a change of 13% (15% among films), against a bar of 10% and 69% for predicting no change", "least_change_taken_as_resolved": "17%"}}}, "atoms_in_the_cell": {"Al": 3, "O": 71, "Si": 7, "Ta": 21}, "density_g_per_cm3": 5.882, "youngs_modulus_gpa": 84.392, "mean_coordination": 4.968, "mean_bond_length_angstrom": 1.865, "formation_energy_ev_per_atom": -3.026, "bulk_modulus_gpa": 58.425, "shear_modulus_gpa": 33.509, "failures": [], "structure_from_the_learned_potential": {"cubic_cell_side_angstrom": 11.377, "positions_angstrom": {"Al": [[9.341, 2.43, 4.684], [6.614, 7.947, 7.5], [1.116, 9.714, 8.895]], "O": [[0.707, 9.31, 7.233], [7.071, 8.068, 2.994], [8.114, 3.597, 8.703], [1.815, 3.721, 5.832], [8.351, 0.81, 1.411], [10.904, 4.086, 1.404], [4.912, 4.419, 8.845], [7.906, 2.757, 11.164], [10.814, 1.343, 0.308], [2.063, 1.915, 10.867], [4.509, 9.973, 0.987], [3.276, 5.145, 11.278], [8.82, 9.572, 1.726], [3.182, 1.922, 4.379], [5.374, 9.501, 9.994], [4.006, 0.392, 6.296], [1.092, 6.774, 5.771], [2.888, 8.956, 5.833], [3.529, 5.838, 5.516], [1.358, 11.37, 9.198], [10.43, 4.4, 7.743], [5.569, 9.269, 7.043], [9.044, 2.573, 6.385], [2.491, 8.72, 9.407], [9.116, 3.805, 3.651], [9.845, 6.902, 8.727], [3.157, 6.199, 8.272], [7.066, 7.816, 9.202], [8.684, 9.508, 7.96], [10.265, 11.084, 2.936], [1.113, 8.603, 3.451], [6.712, 3.302, 2.224], [4.767, 1.539, 1.904], [6.487, 8.132, 0.592], [8.885, 7.711, 11.131], [3.777, 0.138, 10.186], [5.889, 6.412, 6.882], [4.3, 3.483, 6.539], [1.252, 1.182, 6.495], [1.886, 2.819, 1.873], [10.401, 8.6, 5.288], [0.933, 6.383, 9.776], [0.077, 10.061, 0.949], [4.29, 7.639, 2.562], [9.437, 4.905, 10.551], [0.152, 5.133, 3.881], [9.063, 10.405, 10.519], [0.396, 3.832, 10.188], [5.283, 5.335, 1.494], [4.796, 6.93, 10.34], [10.179, 11.239, 6.254], [8.139, 4.983, 6.507], [10.1, 6.975, 2.025], [7.959, 5.652, 1.873], [5.328, 2.929, 11.186], [6.148, 0.334, 11.246], [6.516, 10.785, 2.54], [6.908, 5.136, 10.594], [9.104, 6.334, 4.278], [4.88, 9.747, 4.098], [2.976, 1.925, 8.352], [11.105, 9.049, 9.7], [2.473, 7.395, 0.57], [10.948, 1.758, 4.563], [8.109, 1.334, 4.084], [7.951, 10.142, 4.836], [2.597, 5.377, 3.018], [6.404, 5.391, 3.974], [0.803, 10.713, 4.757], [7.823, 7.893, 6.193], [2.185, 11.292, 2.414]], "Si": [[6.608, 4.892, 2.423], [2.524, 0.992, 9.625], [8.076, 4.07, 10.254], [4.911, 10.713, 10.958], [0.09, 0.622, 5.545], [5.982, 8.066, 10.407], [8.935, 3.818, 7.325]], "Ta": [[2.951, 2.099, 6.45], [2.686, 7.021, 10.016], [9.163, 9.65, 6.145], [4.382, 10.006, 5.847], [8.427, 7.68, 1.57], [10.796, 5.325, 9.336], [9.808, 11.072, 0.645], [8.224, 11.14, 3.2], [5.555, 9.092, 2.359], [0.972, 8.634, 5.542], [9.366, 8.579, 9.525], [0.593, 2.811, 0.355], [7.625, 6.21, 5.233], [5.062, 4.654, 10.638], [4.368, 5.306, 7.14], [3.078, 1.578, 2.597], [1.813, 5.261, 4.84], [0.642, 10.244, 2.755], [10.06, 5.125, 2.754], [6.595, 1.876, 0.895], [3.488, 6.228, 1.652]]}}, "structure_relaxed_by_dft": {"cubic_cell_side_angstrom": 11.375, "positions_angstrom": {"Al": [[9.319, 2.431, 4.677], [6.638, 7.949, 7.512], [1.108, 9.679, 8.866]], "O": [[0.591, 9.275, 7.234], [7.062, 8.057, 3.025], [8.109, 3.621, 8.703], [1.823, 3.746, 5.893], [8.343, 0.81, 1.433], [10.9, 4.09, 1.403], [4.963, 4.411, 8.823], [7.923, 2.759, 11.172], [10.799, 1.362, 0.305], [2.043, 1.875, 10.857], [4.504, 9.982, 0.992], [3.261, 5.124, 11.263], [8.804, 9.572, 1.74], [3.153, 1.95, 4.367], [5.373, 9.485, 10.003], [4.034, 0.419, 6.275], [1.083, 6.778, 5.777], [2.845, 9.026, 5.887], [3.543, 5.85, 5.504], [1.382, 11.335, 9.143], [10.423, 4.407, 7.723], [5.583, 9.254, 7.033], [9.02, 2.578, 6.377], [2.51, 8.709, 9.342], [9.091, 3.813, 3.656], [9.823, 6.903, 8.727], [3.154, 6.151, 8.275], [7.07, 7.801, 9.22], [8.695, 9.504, 7.986], [10.267, 11.083, 2.921], [1.155, 8.585, 3.461], [6.712, 3.295, 2.235], [4.789, 1.534, 1.902], [6.482, 8.132, 0.617], [8.888, 7.706, 11.157], [3.788, 0.139, 10.171], [5.896, 6.429, 6.885], [4.323, 3.479, 6.512], [1.261, 1.179, 6.47], [1.909, 2.854, 1.848], [10.379, 8.624, 5.207], [0.923, 6.399, 9.775], [0.082, 10.061, 0.948], [4.292, 7.616, 2.556], [9.449, 4.91, 10.561], [0.147, 5.104, 3.897], [9.055, 10.395, 10.544], [0.413, 3.844, 10.169], [5.278, 5.318, 1.483], [4.795, 6.911, 10.356], [10.173, 11.248, 6.249], [8.135, 4.998, 6.491], [10.117, 6.98, 2.044], [7.956, 5.648, 1.863], [5.347, 2.929, 11.187], [6.161, 0.329, 11.244], [6.517, 10.773, 2.543], [6.91, 5.142, 10.609], [9.097, 6.339, 4.269], [4.842, 9.732, 4.089], [2.976, 1.937, 8.35], [11.131, 9.02, 9.741], [2.476, 7.392, 0.551], [10.928, 1.765, 4.545], [8.104, 1.325, 4.075], [7.937, 10.158, 4.875], [2.587, 5.376, 3.03], [6.394, 5.387, 3.97], [0.784, 10.707, 4.744], [7.855, 7.898, 6.208], [2.18, 11.313, 2.412]], "Si": [[6.602, 4.888, 2.42], [2.524, 0.975, 9.602], [8.083, 4.08, 10.261], [4.915, 10.713, 10.952], [0.082, 0.63, 5.532], [5.981, 8.051, 10.424], [8.924, 3.831, 7.316]], "Ta": [[2.965, 2.098, 6.442], [2.68, 7.017, 9.997], [9.171, 9.643, 6.161], [4.389, 10.016, 5.857], [8.426, 7.673, 1.599], [10.79, 5.329, 9.32], [9.82, 11.089, 0.663], [8.228, 11.11, 3.217], [5.538, 9.087, 2.363], [0.953, 8.641, 5.528], [9.379, 8.585, 9.556], [0.603, 2.826, 0.343], [7.609, 6.232, 5.22], [5.06, 4.654, 10.629], [4.384, 5.298, 7.131], [3.088, 1.6, 2.58], [1.814, 5.265, 4.859], [0.665, 10.226, 2.753], [10.059, 5.125, 2.759], [6.612, 1.869, 0.905], [3.475, 6.209, 1.646]]}}, "run_times": ["melt and quench on the learned potential PET-MAD-S 1.6 (with VASP's single points, to correct its pressure), 6 runs (96 to 103 atoms): 5,533 to 6,672 s each on 4 vCPUs (AMD EPYC).", "r²SCAN+rVV10 relaxation in VASP, 6 runs (96 to 103 atoms): 510 to 1,314 s each on 16 vCPUs (AMD EPYC, Intel Xeon).", "r²SCAN response to a field in VASP, 4 runs (96 to 103 atoms): 2,030 to 9,407 s each on 16 vCPUs (AMD EPYC).", "r²SCAN response to a field in VASP (again, by damped steps, as the Born charges had missed their sum rule), 2 runs (96 to 102 atoms): 2,034 to 5,039 s each on 16 vCPUs (AMD EPYC, Intel Xeon).", "r²SCAN+rVV10 force constants in VASP, 4 runs (96 to 103 atoms): 769 to 1,245 s each on 16 vCPUs (AMD EPYC).", "r²SCAN+rVV10 elastic constants in VASP, 6 runs (96 to 103 atoms): 838 to 1,380 s each on 16 vCPUs (AMD EPYC, Intel Xeon).", "HSE06 levels in VASP, 4 runs (96 to 103 atoms): 175 to 317 s each on 16 vCPUs (AMD EPYC, Intel Xeon).", "r²SCAN optical spectrum in VASP, 4 runs (96 to 103 atoms): 444 to 958 s each on 16 vCPUs (AMD EPYC, Intel Xeon)."]}